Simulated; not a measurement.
{"formula": "Ca2LaAg3", "space_group": "Cmmm", "property": "relaxed structure and formation energy", "method": {"name": "r²SCAN", "program": "dft", "known_error": "On alloys and other crystals with few anions or none in our tests, it missed measured formation enthalpies by 0.05 eV per atom and volumes by 1.5% on average. Its competing phases and elements may have used any of our builds. Put on one zero, their energies agreed within 0.13 meV per atom in nine of ten, but about one magnetic run in fifty ended in another state."}, "notes": ["A learned potential took the relaxation's first steps, and DFT finished it. No distortion of lower symmetry was looked for, except any that an order of spins or orbitals brings, so the crystal may be unstable against one.", "The hull is built from a list of measured and predicted phases of these elements, in the same method. Most of those were relaxed by a learned potential and then loosely by DFT, which in a few left the potential's cell as it was.", "In our tests the cohesive energies of 22 transition metals missed by 0.4 eV per atom on average, and a compound carries its elements' errors in proportion.", "The states at the Fermi level are averaged over about 0.1 eV.", "A label such as Ag1 counts that element's sites, in the structure's order.", "The formation energy is relative to fcc Ca, double hcp La and fcc Ag.", "Our list of phases has no other structure of this formula, so none was compared."], "structure": {"cell": {"a": 5.308, "b": 15.863, "c": 3.691}, "sites": [["Ca", "4i", 0, 0.3313, 0], ["La", "2a", 0, 0, 0], ["Ag", "2c", 0.5, 0, 0.5], ["Ag", "4j", 0, 0.1675, 0.5]], "relaxed_in": "r²SCAN", "before_relaxation": {"source": "a calculated one from the Alexandria database", "space_group": "Cmmm", "cell": {"a": 5.328, "b": 15.969, "c": 3.722}, "sites": [["Ca", "4i", 0, 0.3319, 0], ["La", "2a", 0, 0, 0], ["Ag", "2c", 0.5, 0, 0.5], ["Ag", "4j", 0, 0.1673, 0.5]]}}, "values": {"formation_energy_eV_per_atom": -0.278, "energy_above_hull_meV_per_atom": 25, "cohesive_energy_eV_per_atom": 3.06, "band_gap_eV": 0.0, "states_at_fermi_level_per_eV_per_atom": 0.67, "unenhanced_sommerfeld_coefficient_mJ_per_K2_per_mol_of_atoms": 1.59, "density_g_per_cm3": 5.8, "volume_Å3_per_atom": 25.89, "magnetic_order": "none", "dimensions_of_bonding": 3, "is_polar": false, "nearest_neighbours_Å": {"Ca–Ag": 3.19, "La–Ag": 3.23}, "neighbours": {"Ca": "8 Ag (2 at 3.19, 4 at 3.23 and 2 at 3.25 Å), 4 Ca (2 at 3.69 and 2 at 3.70 Å) and 2 La at 3.77 Å", "La": "8 Ag at 3.23 Å, 2 La at 3.69 Å and 4 Ca at 3.77 Å", "Ag1": "4 La at 3.23 Å, 4 Ca at 3.25 Å and 6 Ag (2 at 3.69 and 4 at 3.75 Å)", "Ag2": "6 Ca (2 at 3.19 and 4 at 3.23 Å), 2 La at 3.23 Å and 6 Ag (2 at 3.69, 2 at 3.73 and 2 at 3.75 Å)"}, "lowest_mixture_of_other_formulas": [{"formula": "CaLaAg2", "space_group": "Fm-3m", "share_of_atoms": 0.667, "formation_energy_eV_per_atom": -0.302, "structure_is_from": "the Materials Project"}, {"formula": "CaAg", "space_group": "Cmcm", "share_of_atoms": 0.333, "formation_energy_eV_per_atom": -0.306, "structure_is_from": "the Materials Project"}], "energy_above_that_mixture_meV_per_atom": 25}, "notes_on_the_results": {"notes": ["No lower state came from starting with parallel or opposed spins."]}, "run_times": {"relaxation_and_ground_state": ["The learned potential PET-MAD, first guess at the structure, which DFT may not use (6 atoms): 18 s on 4 vCPUs (AMD EPYC).", "r²SCAN single point, 12 runs: from 9 s (6 atoms, 240 k-points, light settings) to 35 s (12 atoms, 120 k-points, spin-polarised, light settings) on 4 vCPUs (Intel Xeon), summing to 3.7 min.", "r²SCAN single point, 4 runs (12 atoms, spin-polarised, light settings): from 9 s to 17 s (both of those: 144 k-points) on 16 vCPUs, summing to 53 s.", "r²SCAN relaxation (6 atoms, 240 k-points, 5 steps): 20 s on 4 vCPUs (Intel Xeon).", "r²SCAN single point with band energies (6 atoms, 288 k-points, bands at 236 k-points): 13 s on 16 vCPUs (AMD EPYC).", "Together these used 35 vCPU-minutes."]}}